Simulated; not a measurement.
{"formula": "CrRh5P", "space_group": "P4/mmm", "property": "magnetic ground state among collinear orders", "method": {"name": "r²SCAN", "program": "dft", "known_error": "On metals of V to Ni other than oxides and halides in our tests, it told rightly whether a magnet has a net moment or is an antiferromagnet in 82 of 96, made strong magnets' net moments 14% too large on average, and gave moments to 13 of 22 that have no magnetic order. Its competing phases and elements may have used any of our builds. Put on one zero, their energies agreed within 0.13 meV per atom in nine of ten, but about one magnetic run in fifty ended in another state."}, "notes": ["The moments are spins alone, and a site's is that within a sphere whose radius is about 0.4 of its atom's shortest bond.", "r²SCAN puts the magnetic metals Cr, Fe and Co too low in energy beside many of their compounds, so one that has been made can seem unstable, most of all where that element is among its competing phases.", "Plain r²SCAN's moments in the antiferromagnetic metals that we tested were about right where the measured ones are large, but 1 to 2 μB too high where those are about 2 μB or less. Plain r²SCAN also gives moments, small or large, to many metals that have no magnetic order."], "caution": "Some of these results are doubtful; see the notes after them.", "structure": {"cell": {"a": 3.836, "c": 6.538}, "sites": [["Cr", "1a", 0, 0, 0], ["Rh", "1c", 0.5, 0.5, 0], ["Rh", "4i", 0, 0.5, 0.287], ["P", "1d", 0.5, 0.5, 0.5]], "relaxed_in": "r²SCAN", "starting_structure": "a calculated one from the Open Quantum Materials Database"}, "values": {"magnetic_order": "antiferromagnetic", "kind_of_order_is_decided_in_this_method": false, "net_moment_μB_per_formula_unit": 0.0, "site_moments_μB": {"Cr": [2.49, -2.49]}, "list_of_orders": [{"order": "the ground state's order (spins opposed in all of the Cr–Cr pairs at 3.83 Å and all at 6.54 Å)", "energy_meV_per_magnetic_atom": -7.6}, {"order": "parallel spins", "energy_meV_per_magnetic_atom": 0}, {"order": "spins opposed in none of the Cr–Cr pairs at 3.83 Å and all at 6.54 Å", "energy_meV_per_magnetic_atom": 1.4}, {"order": "spins opposed in all of the Cr–Cr pairs at 3.83 Å and none at 6.54 Å", "energy_meV_per_magnetic_atom": 11.7}]}, "ground_state": {"method": "r²SCAN", "program": "dft", "energy_above_hull_meV_per_atom": 78}, "notes_on_the_results": {"notes": ["By their coarse meshes of k-points, the list's energies can be several meV off.", "The magnetic order is undecided, since the lowest states are too close to rank with confidence. One of them has a net moment of 1.3 μB per formula unit, and the values are for another. Spins are opposed in all of the Cr–Cr pairs at 3.84 Å and in none at 5.42 Å. The spins form alternating (111) layers, 2.5 Å apart.", "This is the lowest state found from eight collinear starts. The list's distances and energies, per Cr, are from rougher runs with fewer k-points, on the structure relaxed from parallel spins. With the two compared states relaxed and with the full k-points, this state lies 3.5 meV per Cr below parallel spins. The list leaves out further states, from +21 up."]}}